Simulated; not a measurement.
{"formula": "Ag2BiScS4", "space_group": "P2/m", "property": "electronic permittivity and Born charges", "method": {"name": "HSE06 perturbation theory, with the ions held, on the structure from r²SCAN", "program": "dft", "known_error": "In our tests of HSE06 on 19 crystals without moments, the electronic permittivity was typically 2% from the measured one, and at worst 35% too low."}, "notes": ["The indices and the reflectance, at normal incidence, hold well below the gap and above the vibrations, and the polarisability is by Clausius and Mossotti's relation. A single permittivity is a mean over directions, and the single index and the reflectance follow from the mean electronic permittivity. The principal indices are listed lowest first, and the birefringence is their spread.", "Tensors have x along a and y in the plane of a and b, and a Born tensor is that of the atom at its site's listed position, with a row for each direction of the field. An element's sites are numbered in the structure's order.", "The structure's stability wasn't tested in HSE06.", "The values leave out spin–orbit coupling.", "The remaining notes are on the crystal's structure and ground state.", "r²SCAN puts Cu's and Ag's filled d levels too high, so such a compound's gap is typically 0.6 to 1.1 eV too narrow, and can close.", "With spin–orbit coupling a gap in r²SCAN is usually too narrow, so it needn't be nearer the real one than the gap without."], "caution": "Some of these results are doubtful; see the notes after them.", "values": {"electronic_permittivity": 9.89, "refractive_index": 3.15, "principal_refractive_indices": [2.895, 3.239, 3.287], "birefringence": 0.391, "reflectance_below_the_gap": 0.268, "electronic_polarisability_Å3_per_formula_unit": 29.9, "electronic_permittivity_tensor": [[8.5, 0, -0.53], [0, 10.5, 0], [-0.53, 0, 10.7]], "born_charges_e": [{"site": "Ag1", "mean": 1.59, "tensor": [[1.85, 0, 0.17], [0, 1.58, 0], [0.1, 0, 1.34]]}, {"site": "Ag2", "mean": 1.82, "tensor": [[1.84, 0, 0.05], [0, 1.59, 0], [0.15, 0, 2.01]]}, {"site": "Bi", "mean": 5.31, "tensor": [[3.59, 0, -0.93], [0, 6.29, 0], [-0.99, 0, 6.03]]}, {"site": "Sc", "mean": 3.77, "tensor": [[2.44, 0, -0.75], [0, 4.33, 0], [-0.79, 0, 4.55]]}, {"site": "S1", "mean": -3.25, "tensor": [[-2.33, 0, 0.06], [0, -3.83, 0], [0.18, 0, -3.58]]}, {"site": "S2", "mean": -3.0, "tensor": [[-2.53, 0, 0.67], [0, -3.07, 0], [0.59, 0, -3.38]]}]}, "structure": {"cell": {"a": 6.721, "b": 3.889, "c": 6.847, "beta": 110.7}, "sites": [["Ag", "1a", 0, 0, 0], ["Ag", "1f", 0, 0.5, 0.5], ["Bi", "1e", 0.5, 0.5, 0], ["Sc", "1g", 0.5, 0, 0.5], ["S", "2m", 0.2563, 0, 0.7275], ["S", "2n", 0.2668, 0.5, 0.2661]], "relaxed_in": "r²SCAN", "starting_structure": "a calculated one from the Alexandria database"}, "ground_state": {"method": "r²SCAN", "program": "dft", "energy_above_hull_meV_per_atom": 39, "magnetic_order": "none"}, "notes_on_the_results": {"notes": ["Those differ slightly, which adds to the error of any difference between the runs, and can by itself fail a check.", "The field's first k-mesh was too coarse, so HSE06's response is from a finer one.", "Where the gap without exact exchange is narrow or closed, as it is here, HSE06's electronic permittivity can be far off. In our test on PbS, as HSE06 relaxed it, it was 24% too low."]}, "run_times": {"this_property": ["HSE06 single point (8 atoms, 32 k-points): 15 s on 16 vCPUs (Intel Xeon).", "HSE06 DFPT permittivity and Born charges with their ground state (8 atoms, 32 k-points): 6.3 min on 16 vCPUs (AMD EPYC).", "r²SCAN DFPT permittivity and Born charges with their ground state (8 atoms, 32 k-points): 92 s on 4 vCPUs (Intel Xeon).", "r²SCAN DFPT permittivity and Born charges with their ground state (8 atoms, 96 k-points, 432-point k-mesh for the density and further k-points of its own for the field's response): 75 s on 16 vCPUs (AMD EPYC).", "HSE06 DFPT permittivity and Born charges with their ground state (8 atoms, 96 k-points, further k-points of its own for the field's response): 1.9 min on 32 vCPUs (AMD EPYC).", "Together these used 3.2 vCPU-hours."]}}